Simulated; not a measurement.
{"formula": "VNiP", "space_group": "P-62m", "property": "altermagnetism and spin splitting", "method": {"name": "r²SCAN", "program": "dft", "known_error": "Its classing of a given order agreed with a second analysis for all 137 antiferromagnets in our tests, so it is as sure as the calculated order and structure."}, "notes": ["The remaining notes are on the crystal's structure and ground state.", "r²SCAN can give a metal moments that are too large, or that the real one lacks, and can choose the wrong order."], "caution": "The crystal's structure or ground state is in some doubt; see the notes after the results.", "values": {"is_altermagnet": false, "largest_spin_moment_within_a_sphere_μB": 1.31}, "structure": {"cell": {"a": 5.837, "c": 3.576}, "sites": [["V", "3f", 0.4097, 0, 0], ["Ni", "3g", 0.7449, 0, 0.5], ["P", "1a", 0, 0, 0], ["P", "2d", "1/3", "2/3", 0.5]], "relaxed_in": "r²SCAN", "starting_structure": "a calculated one from the Open Quantum Materials Database"}, "ground_state": {"method": "r²SCAN", "program": "dft", "energy_above_hull_meV_per_atom": 18, "magnetic_order": "antiferromagnetic", "kind_of_order_is_decided_in_this_method": false}, "notes_on_the_results": {"notes": ["In the calculated order, spins are opposed in 2/3 of the V–V pairs at 3.06 Å and in all at 3.58 Å. The real crystal's pattern can be another.", "It isn't an altermagnet, since a translation takes one spin's atoms to the other's, which makes the two spins' bands the same at every k-point. None of the orders that were searched is one.", "The remaining notes are on the crystal's structure and ground state.", "The crystal lies 18 meV per atom above another structure of this formula, one from the Materials Project in space group Pnma.", "The magnetic order is undecided, since the lowest states are too close to rank with confidence.", "In its magnetic order, a distortion shifts atoms by up to 0.03 Å, which is averaged out in the structure that is given."]}}